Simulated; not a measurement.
{"formula": "MgSiAsP", "space_group": "Cc", "property": "point defect", "of": {"defect": "Fe on Mg's site"}, "method": {"name": "r²SCAN supercell at one k-point, searched from several starting structures in PBEsol, corrected for its size, and set against HSE06's band edges", "program": "VASP 6.6.1, with our DFT code for the band edges and the permittivity, and pydefect 0.10.1 for the correction", "known_error": "Twenty-nine levels of Ti to Cu, nearly all in tetrahedral semiconductors, were 0.2 eV from measured ones on average, but both in gaps of over 3.5 eV were 0.8 too high; formation energies were 0.5 eV off for Schottky and Frenkel pairs, nearly all in halides, and a like calculation of neutral oxygen vacancies was 0.8 eV off."}, "notes": ["Charges from +2 to −4 were calculated, in a supercell of 48 atoms whose images lie 10.5 Å apart. There, at one mean-value k-point, away from Γ, VASP relaxed 34 defect structures with PBEsol, and then, with r²SCAN, the best at each charge that the defect held. A relaxation stops, often at its first step in the second functional, once it is predicted to gain under 4 meV more in the first or 8 meV in the second, and that gain is counted. One that runs out of steps may have up to 50 meV left. The size correction (after Kumagai and Oba) uses a static permittivity of 10.4 to 10.7 by axis.", "Where Fe has a partly filled d or f shell, its levels are less sure, since r²SCAN misplaces such a shell.", "The remaining notes are on the crystal's structure and ground state.", "The gap in r²SCAN is typically 20 to 30% too narrow, by our tests."], "caution": "Some of these results are doubtful; see the notes after them.", "structure": {"cell": {"a": 8.232, "b": 8.232, "c": 6.594, "beta": 127.78}, "sites": [["Mg", "4a", 0, 0.1317, 0], ["Si", "4a", 0.0118, 0.3802, 0.4996], ["As", "4a", 0.1519, 0.1429, 0.7494], ["P", "4a", 0.1127, 0.3969, 0.2502]], "relaxed_in": "r²SCAN", "starting_structure": "a calculated one from the Open Quantum Materials Database"}, "values": {"host_band_gap_eV": 1.86, "stable_charges": [1, 0, -1], "transition_levels": [{"charges": "+1/0", "above_valence_band_eV": 0.41, "below_conduction_band_eV": 1.46}, {"charges": "0/-1", "above_valence_band_eV": 1.65, "below_conduction_band_eV": 0.21}], "formation_energy_with_fermi_level_at_valence_band_top_eV": {"+2": 1.22, "+1": 0.71, "0": 1.12, "-1": 2.77}, "formation_energy_with_fermi_level_in_mid_gap_eV": 1.12, "growth_for_these_energies": {"favours_the_defect": "most", "chemical_potentials_from_elements_at_0_K_eV": {"Fe": -0.62, "Mg": -1.3}, "in_equilibrium_with": ["solid MgSiAs₂ from the Materials Project", "solid SiAs (structure by analogy)", "solid FeP₂ from the Materials Project", "solid FeSi₂ from the Materials Project"]}, "unpaired_electrons": {"+1": 5, "0": 4, "-1": 3}, "capture_of_a_carrier": {"charge_before": 1, "captures": "electron", "zero_phonon_line_eV": 1.46, "relaxation_energy_eV": 0.12, "mean_phonon_energy_meV": null, "huang_rhys_factor": null, "classical_barrier_to_nonradiative_capture_eV": null, "emission_peak_if_radiative_eV": 1.34, "emission_width_at_300_K_eV": 0.19}}, "ground_state": {"method": "r²SCAN", "program": "our DFT code", "energy_above_hull_meV_per_atom": 2, "magnetic_order": "none"}, "notes_on_the_results": {"notes": ["Aligned by the mean electrostatic potential, HSE06's valence-band top lies 0.26 eV below r²SCAN's, and its conduction-band bottom 0.07 eV above r²SCAN's, whose gap is 1.53 eV with the supercell's settings. Unless it is said below, a deep level stays put while those edges move, so its depth changes by that edge's shift.", "At a charge of 0, with four unpaired electrons and 94% of the atoms' spin on one Fe, it has 2 P at 2.39 Å and 2 As at 2.51 Å, where Mg had 2 P at 2.55 Å and 2 As at 2.62 Å. At a charge of −1, with three unpaired electrons and 97% of the atoms' spin on one Fe, it has 2 P at 2.33 Å and 2 As at 2.47 Å, where Mg had 2 P at 2.55 Å and 2 As at 2.62 Å. At a charge of +1, with five unpaired electrons and 86% of the atoms' spin on one Fe, it has 2 P at 2.39 Å and 2 As at 2.50 Å, where Mg had 2 P at 2.55 Å and 2 As at 2.62 Å.", "These energies put the crystal 2 meV per atom above its competing phases of other formulas, which is within the functional's error, so it is taken as level with them, which narrows the chemical potentials' range or fixes them.", "At a charge of +1 the defect can capture an electron from the conduction-band bottom, which frees 1.46 eV. The atoms then move, by 0.7 amu^½ Å in mass-weighted distance, and give 0.12 eV to phonons, so the emission peaks at 1.34 eV. Of that relaxation, 0.05 eV is the correction for the cell's size, mostly for the ions' polarisation beyond it. The motion and its forces are only those within the cell. They relax too little within the cell for the phonons' energy to be told from noise, but by a classical estimate the band is 0.19 eV wide at half its height at 300 K. As it came, that energy is 40 meV, for a Huang–Rhys factor of 3.0, which is only for information. The two states' parabolas cross 3.7 eV up, which is the classical barrier to capture without light. Any error in HSE06's gap passes into these energies. This isn't the light of a transition within Fe's own d or f shells, which wasn't calculated. With so little relaxation the barrier can't be told from noise either. In our tests in GaN, this method's emission peaks were 0.15 to 0.9 eV too low.", "With the Fermi level at the valence-band top, the formation energy is 5.64 eV at a charge of −2, 8.78 eV at −3 and 12.63 eV at −4. By these runs those charges are never stable, and in a larger cell the defect may not keep them.", "At a charge of +2, where it isn't stable, the last carriers may be the band's own, which only so small a cell holds near the defect. An electron that might trap itself beside it wasn't sought. Only the nearest neighbours are listed, so longer bonds may be left out."]}, "run_times": {"this_property": ["Our DFT code, r²SCAN single point (8 atoms, 60 k-points): 7 s on 4 vCPUs (AMD EPYC).", "Our DFT code, HSE06 single point with band energies (8 atoms, 60 k-points, bands at 4 k-points): 65 s on 16 vCPUs (AMD EPYC).", "Our DFT code, r²SCAN single point with band energies (8 atoms, 5×5×5 k-mesh, bands at 4 k-points): 13 s on 4 vCPUs (AMD EPYC).", "Our DFT code, r²SCAN DFPT Γ-point phonons, permittivity and Born charges with their ground state (8 atoms, 80 k-points, further k-points of its own for the field's response): 46 s on 16 vCPUs (AMD EPYC).", "pydefect, finite-size charge corrections, 39 runs: 1 to 3 s each on 4 vCPUs, summing to 87 s.", "Its runs, timed or not, include those on the perfect crystal, and any on an element, but not those behind its hull of competing phases."]}}